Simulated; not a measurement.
{"formula": "K2Co2F7", "space_group": "Ama2", "property": "refractive index and optical absorption", "method": {"name": "r²SCAN+U by independent particles, moved to HSE06's gap, without excitons, local fields, phonons or spin–orbit coupling", "program": "dft", "known_error": "We have no test on magnets, and in our tests on 54 other crystals with direct gaps over 1.2 eV, it missed the refractive index measured below the gap by 3% on average."}, "notes": ["The onsets share the error of HSE06's gap. In our tests on 44 magnetic insulators of 3d metals, HSE06 missed the measured gap, mostly an edge of absorption, by 0.7 eV on average, and was usually too wide.", "The remaining notes are on the crystal's structure and ground state.", "In our tests on five chlorides and bromides, the gap in r²SCAN with a U was up to 1.5 eV too narrow. We have tested no fluoride, whose gap may be several eV too narrow.", "r²SCAN+U can choose the wrong magnetic order, or give one to a crystal that really has none.", "With a U, an order of the d orbitals can distort a crystal far more than it really does."], "caution": "Some of these results are doubtful; see the notes after them.", "values": {"refractive_index_at_long_wavelengths": 1.55, "electronic_permittivity": 2.41, "refractive_index_at_589_nm": 1.58, "refractive_index_at_589_nm_by_polarisation": {"along a": 1.6, "along b": 1.6, "along c": 1.56}, "birefringence_at_long_wavelengths": 0.041, "birefringence_at_589_nm": 0.037, "abbe_number": null, "onset_of_direct_absorption_at_1_per_μm_eV": 3.24, "onset_above_band_gap_eV": 1.29, "onset_of_direct_absorption_at_10_per_μm_eV": 4.22, "direct_absorption_at_589_nm_per_μm": 0.45, "efficiency_of_an_ideal_solar_cell_0.5_μm_thick_by_direct_absorption_percent": 3.3}, "structure": {"cell": {"a": 5.822, "b": 26.449, "c": 4.026}, "sites": [["K", "4b", 0.25, 0.0511, 0], ["K", "4b", 0.25, 0.2978, 0.4984], ["Co", "4b", 0.25, 0.1583, 0.4979], ["Co", "4b", 0.25, 0.4448, 0.0038], ["F", "4a", 0, 0, 0.505], ["F", "4b", 0.25, 0.1558, 0.9979], ["F", "4b", 0.25, 0.4465, 0.5028], ["F", "8c", 0.0181, 0.1058, 0.4974], ["F", "8c", 0.0202, 0.206, 0.4982]], "relaxed_in": "r²SCAN+U (U = 2.3 eV on Co)", "starting_structure": "a calculated one from the Alexandria database"}, "ground_state": {"method": "r²SCAN+U", "program": "dft", "energy_above_hull_meV_per_atom": 18, "magnetic_order": "antiferromagnetic"}, "notes_on_the_results": {"notes": ["Every transition is moved up by 1.03 eV, which makes the least direct gap 1.96 eV, as in HSE06. That is also its band gap, to within 0.02 eV.", "The transition across r²SCAN+U's least direct gap is forbidden or nearly so: its Kane energy 2|p|²/m is under 0.01 eV. No transition at that point up to 3.0 eV higher has a mean Kane energy of 1 eV.", "Direct absorption that is under 1 per μm, but can still matter in a thick piece, begins at the least direct gap of 1.96 eV.", "Some polarisation reaches 1 per μm at 3.22 eV, and at 3.62 eV all of them do, a spread of 0.40 eV. By axis, it is first reached at 3.36 eV along a, 3.22 eV along b and 3.62 eV along c. In between, the strongest absorption falls back to 1.4 per μm, at 3.45 eV.", "Up to 9 eV, the mean ε₂, smoothed by 0.1 eV, has peaks of 0.30 at 3.6 eV, 1.9 at 4.6 eV, 1.1 at 6.3 eV and 1.7 at 7.6 eV.", "Light of 589 nm lies above the direct gap, so the index there is the real part of a complex one, which we haven't tested and which can change fast with the wavelength. The mean index rises by 0.0196 from 656 to 486 nm, for an Abbe number of 29.7, which doesn't count, since the crystal absorbs at or near those wavelengths.", "Sunlight (AM1.5G) offers 15.9 mA/cm² above the band gap of 1.94 eV, of which a film 500 nm thick on a mirror, with no reflection at its front, absorbs 2.3. With only the radiative loss of a perfect absorber with that gap, a film's efficiency would be 3.3%. That is as uncertain as the absorption near the edge.", "The shift exceeds the gap that it corrects, so the strength of the absorption near the edge is uncertain. Where that absorption is strong, the index is uncertain too, even at long wavelengths. In a magnet one shift for all transitions is crude, and those within an ion's own shell, which colour many such crystals, are missing.", "The remaining notes are on the crystal's structure and ground state.", "The crystal's structure is within 0.1 Å of space group Cmcm.", "The crystal's relaxation began in space group Cmcm with 22 atoms in the primitive cell, and didn't keep that symmetry."]}, "run_times": {"this_property": ["HSE06 single point with band energies (44 atoms, 12 k-points, bands at 6 k-points, spin-polarised): 2.7 min on 32 vCPUs (AMD EPYC).", "r²SCAN+U single point with independent-particle optics (44 atoms, 72 k-points, 374 bands, k·p interpolation between the k-points, spin-polarised): 9.1 min on 16 vCPUs (Intel Xeon).", "r²SCAN+U single point with independent-particle optics (44 atoms, 72 k-points, 1 k-point for the optics, 96 empty bands, spin-polarised): 4.5 min on 16 vCPUs (Intel Xeon).", "Together these used 5.1 vCPU-hours."]}}